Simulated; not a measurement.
{"formula": "LiTl2AgS4", "space_group": "I-4", "property": "band gap", "method": {"name": "HSE06, without phonons or spin–orbit coupling, but for the values that name the coupling", "program": "dft", "known_error": "In our tests on 80 compounds of Cu or Ag, HSE06 missed the measured gap by 0.35 eV on average, and was usually too narrow."}, "notes": ["The change that spin–orbit coupling makes to the gap is from HSE06 made self-consistent with it."], "values": {"band_gap_eV": 1.28, "gap_type": "direct", "valence_top_at": "Γ", "conduction_bottom_at": "Γ", "least_direct_gap_eV": 1.28, "band_gap_with_spin_orbit_eV": 1.29, "least_direct_gap_with_spin_orbit_eV": 1.29}, "structure": {"cell": {"a": 5.807, "c": 11.531}, "sites": [["Li", "2a", 0, 0, 0], ["Tl", "2b", 0, 0, 0.5], ["Tl", "2c", 0, 0.5, 0.25], ["Ag", "2d", 0, 0.5, 0.75], ["S", "8g", 0.239, 0.2417, 0.8788]], "relaxed_in": "r²SCAN+rVV10", "starting_structure": "a calculated one from the Open Quantum Materials Database"}, "ground_state": {"method": "r²SCAN+rVV10", "program": "dft", "energy_above_hull_meV_per_atom": 12, "band_gap_eV": 0.65, "band_gap_with_spin_orbit_eV": 0.64, "magnetic_order": "none"}, "run_times": {"this_property": ["HSE06 single point with band energies (8 atoms, 75 k-points, bands at 3 k-points): 14 s on 16 vCPUs (Intel Xeon).", "HSE06 single point (8 atoms, 16 k-points): 8 s on 16 vCPUs (Intel Xeon).", "HSE06+SOC single point (8 atoms, 16 k-points): 32 s on 16 vCPUs (Intel Xeon).", "Together these used 14 vCPU-minutes."]}}